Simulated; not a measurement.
{"formula": "Sb2O5", "space_group": "Pbam", "property": "Bader charges", "method": {"name": "r²SCAN, with Bader's analysis of the density", "program": "our DFT code", "known_error": "In our tests on over 100 crystals, our DFT code's and VASP's mean charges of an element differed by 0.01 e in the median, and by about 0.3 e at most, in perchlorates, where our DFT code's match a calculation with all the electrons."}, "notes": ["Sites are numbered by element in the order of the structure's list, and are given only where an element's atoms differ by 0.05 e or more.", "A Bader charge is not an oxidation state: in a salt it's usually smaller, and in an alloy it also counts how the atoms share the space.", "Our own script averages the atoms' charges, and gives any maximum of the density on a bond between two like atoms of a non-metal or metalloid to those atoms.", "The values leave out spin–orbit coupling."], "caution": "The crystal's structure or ground state is in some doubt; see the notes after the results.", "structure": {"cell": {"a": 6.24, "b": 7.29, "c": 3.745}, "sites": [["Sb", "4g", 0.226, 0.3838, 0], ["O", "2a", 0, 0, 0], ["O", "4g", 0.107, 0.6432, 0], ["O", "4h", 0.1951, 0.3459, 0.5]], "relaxed_in": "r²SCAN", "starting_structure": "a calculated one from the Alexandria database"}, "values": {"mean_charges_e": {"Sb": 3.2, "O": -1.28}, "charges_of_unlike_sites_e": {"O1": -1.34, "O2": -1.26, "O3": -1.27}, "mean_basin_volumes_Å3": {"Sb": 8.8, "O": 13.5}}, "ground_state": {"method": "r²SCAN", "program": "our DFT code", "energy_above_hull_meV_per_atom": 65, "magnetic_order": "none"}, "notes_on_the_results": {"notes": ["The remaining notes are on the crystal's structure and ground state.", "The crystal lies 65 meV per atom above another structure of this formula, a measured one (COD 9011205) in space group C2/c.", "In r²SCAN, a gap as narrow as this crystal's is often half the real one, or less."]}, "run_times": {"this_property": ["Our DFT code, r²SCAN single point with Bader charges (14 atoms, 224 k-points): 17 s on 4 vCPUs (Intel Xeon)."]}}